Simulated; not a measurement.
{"formula": "RbKTl2I4", "space_group": "P2/m", "property": "refractive index and optical absorption", "method": {"name": "r²SCAN+rVV10 by independent particles, moved to HSE06's gap, without excitons, local fields, phonons or spin–orbit coupling", "program": "dft", "known_error": "In our tests on 54 crystals with direct gaps over 1.2 eV, it missed the refractive index measured below the gap by 3% on average, while Abbe numbers were about a quarter too high, and absorption near the edge was often only half the measured."}, "notes": ["If p, d or f levels of Tl and I form a band edge, spin–orbit coupling mixes them, which can brighten a weak or forbidden transition, though not one that parity forbids, and can shrink the spread between polarisations.", "The onsets share the error of HSE06's gap. In our tests on ten halides of Tl or Pb, HSE06 without spin–orbit coupling missed the measured gap by 0.3 eV on average, either way.", "In our tests on five halides of Tl or Pb, HSE06's gap with the coupling was 0.4 to 1.0 eV narrower than the measured one.", "Coordinates of k are in the reciprocal axes of the conventional cell.", "The remaining notes are on the crystal's structure and ground state.", "Without spin–orbit coupling, the gap in r²SCAN+rVV10 of a halide of Tl or Pb is typically about 10% too narrow.", "With spin–orbit coupling a gap in r²SCAN+rVV10 is usually too narrow, so it needn't be nearer the real one than the gap without."], "caution": "Some of these results are doubtful; see the notes after them.", "structure": {"cell": {"a": 8.641, "b": 4.984, "c": 8.68, "beta": 109.34}, "sites": [["Rb", "1a", 0, 0, 0], ["K", "1e", 0.5, 0.5, 0], ["Tl", "1f", 0, 0.5, 0.5], ["Tl", "1g", 0.5, 0, 0.5], ["I", "2m", 0.254, 0, 0.7468], ["I", "2n", 0.2575, 0.5, 0.257]], "relaxed_in": "r²SCAN+rVV10", "starting_structure": "a calculated one from the Alexandria database"}, "values": {"refractive_index_at_long_wavelengths": 2.0, "electronic_permittivity": 3.99, "refractive_index_at_589_nm": 2.08, "refractive_index_at_589_nm_by_polarisation": {"perpendicular to the ab plane": 2.07, "along b": 2.09, "along a": 2.09}, "birefringence_at_long_wavelengths": 0.009, "birefringence_at_589_nm": 0.013, "abbe_number": 16, "onset_of_direct_absorption_at_1_per_μm_eV": 4.03, "onset_above_band_gap_eV": 0.27, "onset_of_direct_absorption_at_10_per_μm_eV": 4.51, "direct_absorption_at_589_nm_per_μm": 0, "efficiency_of_an_ideal_solar_cell_0.5_μm_thick_by_direct_absorption_percent": 0.1}, "ground_state": {"method": "r²SCAN+rVV10", "program": "dft", "energy_above_hull_meV_per_atom": 18, "magnetic_order": "none"}, "notes_on_the_results": {"notes": ["Every transition is moved up by 0.41 eV, which makes the least direct gap 3.76 eV, as in HSE06. That is also its band gap.", "The transition across r²SCAN+rVV10's least direct gap, at the zone-boundary point k = (0, 0, 0.5), is weak: its Kane energy 2|p|²/m is 0.93 eV, as a mean over polarisations. The first transition at that point whose mean Kane energy is 1 eV or more lies 0.69 eV higher.", "Some polarisation reaches 1 per μm at 3.81 eV, and at 4.25 eV all of them do, a spread of 0.44 eV. The first polarisation lies perpendicular to the ab plane and the last at 3° from a, 87° apart.", "Up to 11 eV, the mean ε₂, smoothed by 0.1 eV, has peaks of 10 at 5.6 eV, 7.9 at 6.3 eV and 2.8 at 9.8 eV.", "Spin–orbit coupling, which is left out, narrows the least direct gap by 0.38 eV, and may move the onsets by as much."]}, "run_times": {"this_property": ["HSE06 single point with band energies (8 atoms, 16 k-points, bands at 1 k-point): 20 s on 16 vCPUs (Intel Xeon).", "r²SCAN+rVV10 single point with independent-particle optics (8 atoms, 54 k-points, 115 bands, k·p interpolation between the k-points): 99 s on 4 vCPUs (Intel Xeon).", "r²SCAN+rVV10 single point with independent-particle optics (8 atoms, 54 k-points, 1 k-point for the optics, 23 empty bands): 44 s on 4 vCPUs (Intel Xeon).", "Together these used 15 vCPU-minutes."]}}